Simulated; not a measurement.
{"material": "amorphous Y₀.₉Ta₀.₁O₁.₆ on monolayer MoSe₂", "family": "amorphous insulators on monolayer channels", "design": {"channel": "MoSe2", "host": "Y", "guest": "Ta", "share": 0.1, "nitrogen": 0}, "what": "one periodic stack of amorphous Y₀.₉Ta₀.₁O₁.₆ and monolayer MoSe₂, with two interfaces", "formula": "Mo12Ta4Y40H8O74Se24", "method": "A stack is periodic, with one perfect trigonal prismatic sheet of 12 formula units between the two faces of a film of the insulator. The film was melted and quenched alone by the learned potential PET-MAD, with every mass set to 25 u, and four hydrogens on each face, which extra anions balance (two H₂O in an oxide). Restraints kept it within 21 Å, the anions apart, and each hydrogen on an anion near its face. That potential, with D3's dispersion, laid the sheet on the film and set the stack's height. Then r²SCAN+rVV10 relaxed its atoms for up to about eight steps at Γ, and r²SCAN at one other k-point lined up the sheet and the film's middle by the potentials at their atoms. The insulator's edges are medians over 6 cells of the glass alone, which PET-MAD quenched and r²SCAN relaxed. They are from PBE0 with 1/ε∞ of exact exchange, in one snapshot of PET-MAD's zero-point and 300 K vibrations. The sheet is cut from the 2H crystal, as r²SCAN+rVV10 relaxes that. Its edges are the free sheet's in HSE06, each moved as spin–orbit coupling moves r²SCAN's. The code is our DFT code, but for the crystal, the spin–orbit shifts and the glass's ε∞, which are VASP's.", "check_against_measurements": {"summary": "This method failed its check, against 20 barriers for holes by photoemission on MoS₂ and WS₂ of one or more layers. A change of insulator was 1.31 eV off (root mean square), where 0.5 was allowed and predicting no change gives 1.28. The values were 1.0 eV off, and the worst, one each of TiO₂ and ZnO, 2.5 eV. Three changes of channel on silica were 0.95 eV off, against 0.57. Six conduction edges by internal photoemission were from 0.4 eV too low to 1.4 eV too high. These figures are from before hydrogen was tethered to the anions in the melt. The channel's gap, which the barrier for electrons subtracts, is unchecked, as are the density, the permittivity and the bonds.", "properties": {}}, "caveats": ["The barriers rest on the dipoles of the film's faces, which the potential and the assumed amount of hydrogen set, and the standard errors leave that out. The potential feels no long-range field, and nothing keeps a film unpolarised. So a stack's barriers are for the film's middle, between faces whose own can differ by 2 eV. An insulator that is grown on a sheet may meet it quite differently, and its screening of the sheet's gap isn't included.", "A stack has a gap if r²SCAN gives it over 0.3 eV at its one k-point. The others are averaged in, and the mean is unsound if they are the majority.", "By our own rule, a cell is partly crystallised if its cations' strongest Bragg peak is over half a perfect crystal's. Glassy ones have 0.15 to 0.4 of it, and some lie between.", "The hybrid's gaps of these glasses can miss those of real films by about 2 eV either way. Silica's is 9.9 eV against a measured 8.9 (Afanas'ev and Stesmans, 2000).", "The quick quench leaves defects in some films, such as molecules of water, or silicon with under four anions."], "this_stack": {"electron_barrier_ev": 3.189, "hole_barrier_ev": 0.744, "r2scan_gap_at_one_k_point_ev": 1.273}, "mean_of_all_stacks": {"electron_barrier_ev": 2.909, "hole_barrier_ev": 1.024, "percent_with_a_gap": 100.0}, "partly_crystallised": false, "strongest_bragg_peak_of_the_cations": 0.272, "closest_pair_across_without_hydrogen": {"atoms": "Se–O", "angstrom": 2.97}, "hydrogens_on_no_anion": 0, "oxygens_with_two_or_more_hydrogens": 0, "quench_ps": 14.4, "structure_from_learned_potential": {"lattice_angstrom": [[11.46, 0.0, 0.0], [-5.73, 9.924, 0.0], [0.0, 0.0, 25.056]], "sites_fractional": [["Mo", 0.1728, 0.6702, 0.0543], ["Se", 0.8399, 0.3385, 0.9884], ["Se", 0.8386, 0.3362, 0.1205], ["Mo", 0.3392, 0.004, 0.0537], ["Se", 0.0048, 0.6704, 0.9892], ["Se", 0.0058, 0.6713, 0.1205], ["Mo", 0.1711, 0.1694, 0.0548], ["Se", 0.838, 0.8363, 0.9877], ["Se", 0.8387, 0.8387, 0.1197], ["Mo", 0.3403, 0.5057, 0.0555], ["Se", 0.0061, 0.1704, 0.9881], ["Se", 0.0034, 0.1701, 0.1199], ["Mo", 0.506, 0.8375, 0.0537], ["Se", 0.1739, 0.5037, 0.9894], ["Se", 0.1713, 0.5037, 0.1211], ["Mo", 0.5096, 0.3373, 0.0556], ["Se", 0.1716, 0.0046, 0.9878], ["Se", 0.1721, 0.0024, 0.1199], ["Mo", 0.672, 0.6711, 0.055], ["Se", 0.3432, 0.3375, 0.9917], ["Se", 0.3409, 0.3382, 0.1203], ["Mo", 0.8379, 0.0038, 0.0536], ["Se", 0.5054, 0.6695, 0.9884], ["Se", 0.506, 0.6727, 0.121], ["Mo", 0.6719, 0.1699, 0.0539], ["Se", 0.338, 0.8362, 0.9875], ["Se", 0.3393, 0.8376, 0.1198], ["Mo", 0.8379, 0.5036, 0.0552], ["Se", 0.5063, 0.1715, 0.9883], ["Se", 0.5058, 0.1683, 0.1206], ["Mo", 0.0046, 0.8379, 0.0541], ["Se", 0.6727, 0.5053, 0.9895], ["Se", 0.6732, 0.5048, 0.1217], ["Mo", 0.0059, 0.337, 0.0544], ["Se", 0.6719, 0.0039, 0.9874], ["Se", 0.672, 0.0039, 0.1197], ["Y", 0.276, 0.7767, 0.6935], ["O", 0.5183, 0.3406, 0.3916], ["O", 0.4339, 0.2712, 0.7215], ["Y", 0.441, 0.0006, 0.5973], ["Y", 0.1381, 0.4411, 0.835], ["O", 0.8163, 0.9166, 0.3617], ["Y", 0.1328, 0.1345, 0.8477], ["Y", 0.0553, 0.9146, 0.6232], ["O", 0.701, 0.3331, 0.314], ["O", 0.4399, 0.2353, 0.4966], ["Y", 0.9094, 0.5237, 0.646], ["O", 0.0686, 0.2434, 0.7969], ["Y", 0.2718, 0.0556, 0.7481], ["O", 0.0941, 0.1425, 0.3273], ["O", 0.2801, 0.9138, 0.4153], ["O", 0.6703, 0.7167, 0.704], ["Y", 0.8391, 0.2835, 0.7578], ["O", 0.6119, 0.7626, 0.595], ["O", 0.6972, 0.1166, 0.695], ["O", 0.7159, 0.5577, 0.2647], ["O", 0.7991, 0.144, 0.3181], ["O", 0.1576, 0.1755, 0.2221], ["O", 0.7797, 0.0508, 0.7754], ["O", 0.9374, 0.5317, 0.3476], ["Y", 0.0901, 0.72, 0.3969], ["O", 0.3234, 0.6162, 0.8057], ["O", 0.5215, 0.4754, 0.6016], ["O", 0.2927, 0.6153, 0.6112], ["O", 0.6391, 0.0108, 0.5939], ["O", 0.3619, 0.4629, 0.2841], ["O", 0.8394, 0.655, 0.4162], ["O", 0.0696, 0.0059, 0.7795], ["O", 0.8804, 0.8913, 0.4688], ["O", 0.8209, 0.2857, 0.3977], ["O", 0.035, 0.4956, 0.4778], ["Y", 0.8711, 0.2768, 0.4797], ["Y", 0.743, 0.4295, 0.4064], ["O", 0.9001, 0.1545, 0.5459], ["O", 0.6767, 0.3876, 0.8771], ["Y", 0.7192, 0.6637, 0.6237], ["O", 0.1695, 0.0911, 0.678], ["O", 0.2889, 0.8715, 0.775], ["O", 0.742, 0.3214, 0.6172], ["O", 0.3088, 0.6449, 0.4968], ["Y", 0.6602, 0.8958, 0.6655], ["O", 0.1733, 0.316, 0.6106], ["O", 0.1527, 0.0523, 0.5555], ["Y", 0.5294, 0.3293, 0.8076], ["Ta", 0.1629, 0.458, 0.6512], ["O", 0.5801, 0.7777, 0.4869], ["Y", 0.4182, 0.6235, 0.3424], ["Y", 0.1537, 0.6425, 0.5431], ["O", 0.2421, 0.1494, 0.431], ["O", 0.4754, 0.8011, 0.7168], ["O", 0.736, 0.3608, 0.4865], ["O", 0.3042, 0.4544, 0.6954], ["Y", 0.1864, 0.4667, 0.436], ["Y", 0.4667, 0.6064, 0.7461], ["O", 0.3881, 0.9328, 0.5173], ["Y", 0.4191, 0.8342, 0.4445], ["O", 0.9492, 0.8652, 0.2471], ["Y", 0.6909, 0.753, 0.4205], ["Y", 0.3989, 0.1142, 0.3791], ["Y", 0.8416, 0.1973, 0.6228], ["O", 0.2067, 0.8303, 0.6175], ["O", 0.5538, 0.0543, 0.3871], ["Y", 0.9078, 0.5385, 0.8727], ["Y", 0.5933, 0.2405, 0.6842], ["O", 0.5161, 0.927, 0.8511], ["Y", 0.2518, 0.0026, 0.4921], ["O", 0.3709, 0.166, 0.3015], ["O", 0.3254, 0.1698, 0.8258], ["Y", 0.0106, 0.0668, 0.4058], ["Y", 0.1132, 0.2111, 0.5336], ["Y", 0.8417, 0.7428, 0.3178], ["O", 0.6145, 0.6217, 0.3457], ["Ta", 0.4162, 0.3619, 0.4547], ["Y", 0.7952, 0.6397, 0.7515], ["O", 0.3706, 0.4684, 0.4023], ["O", 0.613, 0.2056, 0.7774], ["O", 0.0908, 0.7718, 0.4928], ["O", 0.7817, 0.4411, 0.7194], ["O", 0.1259, 0.6089, 0.8795], ["O", 0.0776, 0.3847, 0.3543], ["O", 0.9157, 0.7163, 0.6727], ["O", 0.5609, 0.8327, 0.3767], ["Y", 0.8859, 0.713, 0.5039], ["Y", 0.5193, 0.4095, 0.3055], ["O", 0.8768, 0.017, 0.6546], ["Y", 0.2992, 0.769, 0.8449], ["O", 0.1102, 0.5699, 0.6943], ["O", 0.4651, 0.2009, 0.6095], ["O", 0.9818, 0.3631, 0.2583], ["Y", 0.1504, 0.0266, 0.2819], ["Ta", 0.9112, 0.3574, 0.3264], ["O", 0.2686, 0.666, 0.3877], ["O", 0.7678, 0.0506, 0.445], ["O", 0.5736, 0.5128, 0.4839], ["Y", 0.45, 0.6064, 0.5449], ["O", 0.0581, 0.8545, 0.343], ["O", 0.4206, 0.0112, 0.6908], ["Y", 0.5463, 0.9956, 0.7636], ["O", 0.585, 0.5311, 0.7863], ["O", 0.2087, 0.3376, 0.8881], ["O", 0.9279, 0.3915, 0.8274], ["O", 0.9035, 0.6739, 0.8218], ["O", 0.8707, 0.8307, 0.5727], ["Y", 0.6194, 0.3674, 0.5533], ["Y", 0.754, 0.9294, 0.5352], ["O", 0.3011, 0.3933, 0.5037], ["O", 0.8134, 0.5681, 0.5739], ["Y", 0.3471, 0.2981, 0.6462], ["Y", 0.1434, 0.319, 0.2798], ["O", 0.0273, 0.4501, 0.5973], ["Ta", 0.7029, 0.0295, 0.3752], ["Y", 0.0068, 0.1135, 0.7231], ["O", 0.0494, 0.2447, 0.4539], ["O", 0.9909, 0.3012, 0.6915], ["H", 0.9077, 0.8747, 0.2153], ["H", 0.7618, 0.5179, 0.2467], ["H", 0.6487, 0.2363, 0.3104], ["H", 0.2127, 0.2035, 0.1906], ["H", 0.8, 0.0274, 0.8096], ["H", 0.578, 0.9616, 0.8804], ["H", 0.6567, 0.3079, 0.8971], ["H", 0.2762, 0.3787, 0.9153]]}, "structure_after_r2scan": {"lattice_angstrom": [[11.46, 0.0, 0.0], [-5.73, 9.924, 0.0], [0.0, 0.0, 25.056]], "sites_fractional": [["Mo", 0.1875, 0.6854, 0.0532], ["Se", 0.8555, 0.354, 0.9869], ["Se", 0.8546, 0.3531, 0.1196], ["Mo", 0.3546, 0.0201, 0.0525], ["Se", 0.0212, 0.6873, 0.9873], ["Se", 0.0214, 0.6869, 0.1198], ["Mo", 0.1869, 0.1861, 0.0536], ["Se", 0.8538, 0.8529, 0.9869], ["Se", 0.8547, 0.8545, 0.1192], ["Mo", 0.3553, 0.521, 0.0546], ["Se", 0.0208, 0.1857, 0.9866], ["Se", 0.0198, 0.1868, 0.1195], ["Mo", 0.5213, 0.8532, 0.0529], ["Se", 0.1902, 0.5199, 0.9876], ["Se", 0.1869, 0.5194, 0.1205], ["Mo", 0.5246, 0.3535, 0.0541], ["Se", 0.187, 0.0208, 0.9864], ["Se", 0.1882, 0.0194, 0.1193], ["Mo", 0.6876, 0.6865, 0.0538], ["Se", 0.3584, 0.3542, 0.9897], ["Se", 0.356, 0.353, 0.12], ["Mo", 0.854, 0.0206, 0.053], ["Se", 0.5208, 0.6854, 0.9872], ["Se", 0.522, 0.6885, 0.1204], ["Mo", 0.6876, 0.1865, 0.0529], ["Se", 0.3533, 0.8517, 0.9863], ["Se", 0.3544, 0.8534, 0.119], ["Mo", 0.8544, 0.5205, 0.0535], ["Se", 0.5216, 0.1873, 0.9866], ["Se", 0.5216, 0.1849, 0.1199], ["Mo", 0.0211, 0.8537, 0.0532], ["Se", 0.6879, 0.5213, 0.9874], ["Se", 0.6895, 0.5209, 0.1205], ["Mo", 0.022, 0.3535, 0.053], ["Se", 0.6876, 0.0199, 0.9864], ["Se", 0.6874, 0.0203, 0.1194], ["Y", 0.271, 0.7699, 0.6934], ["O", 0.4953, 0.3144, 0.3895], ["O", 0.4304, 0.2692, 0.7226], ["Y", 0.4371, 0.9977, 0.599], ["Y", 0.1349, 0.4387, 0.835], ["O", 0.8042, 0.9261, 0.3634], ["Y", 0.1319, 0.1346, 0.8473], ["Y", 0.0463, 0.9132, 0.6243], ["O", 0.7022, 0.3422, 0.3215], ["O", 0.4246, 0.2229, 0.5006], ["Y", 0.9032, 0.521, 0.6468], ["O", 0.0636, 0.2409, 0.7985], ["Y", 0.2699, 0.0532, 0.748], ["O", 0.0783, 0.1388, 0.3263], ["O", 0.2791, 0.9083, 0.4183], ["O", 0.6629, 0.7102, 0.7033], ["Y", 0.8349, 0.2808, 0.7585], ["O", 0.6057, 0.7589, 0.5945], ["O", 0.6933, 0.113, 0.6958], ["O", 0.6959, 0.528, 0.2552], ["O", 0.8094, 0.1727, 0.3335], ["O", 0.1511, 0.1746, 0.2196], ["O", 0.7759, 0.0491, 0.7768], ["O", 0.9518, 0.571, 0.3277], ["Y", 0.0899, 0.7228, 0.3989], ["O", 0.3198, 0.6127, 0.8067], ["O", 0.5137, 0.4714, 0.6003], ["O", 0.2874, 0.6184, 0.6171], ["O", 0.6351, 0.0074, 0.5949], ["O", 0.3528, 0.4549, 0.2836], ["O", 0.8433, 0.6471, 0.4164], ["O", 0.0684, 0.0058, 0.7804], ["O", 0.8716, 0.8872, 0.4666], ["O", 0.8676, 0.3656, 0.4029], ["O", 0.0378, 0.4831, 0.4899], ["Y", 0.8659, 0.275, 0.4801], ["Y", 0.714, 0.4225, 0.4149], ["O", 0.8937, 0.1491, 0.5457], ["O", 0.6777, 0.3795, 0.8773], ["Y", 0.7125, 0.659, 0.6231], ["O", 0.1666, 0.0901, 0.6788], ["O", 0.2878, 0.8693, 0.7756], ["O", 0.7374, 0.3191, 0.6188], ["O", 0.3081, 0.6418, 0.4988], ["Y", 0.6567, 0.8916, 0.6657], ["O", 0.1687, 0.3156, 0.6105], ["O", 0.1415, 0.0455, 0.555], ["Y", 0.5268, 0.328, 0.8072], ["Ta", 0.1564, 0.4549, 0.6535], ["O", 0.5794, 0.762, 0.4856], ["Y", 0.4025, 0.6104, 0.3442], ["Y", 0.1555, 0.6448, 0.5466], ["O", 0.2379, 0.1448, 0.4306], ["O", 0.4727, 0.798, 0.7176], ["O", 0.7098, 0.3268, 0.4883], ["O", 0.2969, 0.4468, 0.6977], ["Y", 0.1785, 0.4618, 0.4385], ["Y", 0.462, 0.6029, 0.7464], ["O", 0.3776, 0.9198, 0.5205], ["Y", 0.416, 0.8246, 0.4467], ["O", 0.9467, 0.8316, 0.2472], ["Y", 0.6888, 0.7443, 0.4166], ["Y", 0.3843, 0.0941, 0.3727], ["Y", 0.8367, 0.1943, 0.623], ["O", 0.1961, 0.8258, 0.6196], ["O", 0.5421, 0.0421, 0.3727], ["Y", 0.9067, 0.5383, 0.8726], ["Y", 0.589, 0.2368, 0.6853], ["O", 0.5122, 0.9201, 0.8518], ["Y", 0.2496, 0.9993, 0.4937], ["O", 0.3513, 0.1531, 0.2963], ["O", 0.3237, 0.169, 0.8263], ["Y", 0.0081, 0.0566, 0.405], ["Y", 0.1055, 0.2069, 0.5338], ["Y", 0.8453, 0.6885, 0.3153], ["O", 0.6203, 0.6024, 0.3451], ["Ta", 0.3992, 0.3405, 0.4532], ["Y", 0.7899, 0.6377, 0.7515], ["O", 0.3632, 0.4602, 0.4028], ["O", 0.6089, 0.2018, 0.7791], ["O", 0.0857, 0.7663, 0.4931], ["O", 0.7744, 0.4385, 0.721], ["O", 0.1242, 0.6067, 0.8817], ["O", 0.0917, 0.4128, 0.3503], ["O", 0.906, 0.7118, 0.6724], ["O", 0.5486, 0.8132, 0.3778], ["Y", 0.8831, 0.7128, 0.5046], ["Y", 0.5059, 0.3965, 0.3042], ["O", 0.8749, 0.0118, 0.6557], ["Y", 0.2967, 0.7665, 0.8448], ["O", 0.1033, 0.5638, 0.6988], ["O", 0.4592, 0.1974, 0.6114], ["O", 0.9688, 0.3579, 0.2583], ["Y", 0.1302, 0.018, 0.2814], ["Ta", 0.919, 0.3858, 0.327], ["O", 0.262, 0.6629, 0.3919], ["O", 0.7386, 0.0544, 0.445], ["O", 0.5733, 0.4888, 0.4773], ["Y", 0.446, 0.5986, 0.5442], ["O", 0.0548, 0.8654, 0.3488], ["O", 0.4164, 0.0078, 0.6917], ["Y", 0.5422, 0.9914, 0.7639], ["O", 0.5815, 0.5311, 0.7882], ["O", 0.2147, 0.3415, 0.889], ["O", 0.9243, 0.3878, 0.8292], ["O", 0.9022, 0.6714, 0.8214], ["O", 0.8633, 0.8273, 0.5722], ["Y", 0.6098, 0.3596, 0.5542], ["Y", 0.746, 0.923, 0.5346], ["O", 0.2951, 0.3863, 0.5026], ["O", 0.8064, 0.5634, 0.5726], ["Y", 0.3409, 0.2951, 0.6467], ["Y", 0.1307, 0.3152, 0.2799], ["O", 0.0227, 0.4494, 0.6013], ["Ta", 0.6973, 0.0185, 0.3735], ["Y", 0.0059, 0.114, 0.7233], ["O", 0.0397, 0.2347, 0.4514], ["O", 0.9844, 0.2955, 0.6928], ["H", 0.8986, 0.8197, 0.2145], ["H", 0.7345, 0.4766, 0.2411], ["H", 0.6594, 0.2452, 0.3251], ["H", 0.2386, 0.2179, 0.203], ["H", 0.7998, 0.0289, 0.8111], ["H", 0.5836, 0.9498, 0.8774], ["H", 0.6753, 0.2945, 0.8815], ["H", 0.3051, 0.3935, 0.9024]]}, "definitions": "The barrier for holes is the channel's valence edge less the insulator's, and that for electrons is the insulator's conduction edge less the channel's. By our own rule, the glass's valence edge passes over one filled level for every 20 anions, which in oxides usually puts it 0.2 to 0.7 eV under the highest, and with nitrogen can put it further. Its conduction edge passes over up to as many empty levels that are spread over fewer than ten atoms.", "run_times": ["r²SCAN and HSE06 on the channel in our DFT code, 2 runs (3 to 12 atoms): 10 to 58 s each on 16 vCPUs (AMD EPYC).", "melt, quench and vibrations of the glass with PET-MAD, 6 runs (99 atoms): 1,136 to 1,350 s each on 4 vCPUs (AMD EPYC, Intel Xeon).", "r²SCAN relaxation of the glass in our DFT code, 6 runs (99 atoms): 85 to 481 s each on 16 vCPUs (AMD EPYC, Intel Xeon).", "levels of the glass in our DFT code, once with HSE06 and twice with dielectric-dependent PBE0, 6 runs (99 atoms): 173 to 335 s each on 16 vCPUs (AMD EPYC).", "melt and quench of the film with PET-MAD, 16 runs (126 atoms): 772 to 1,404 s each on 4 vCPUs (AMD EPYC, Intel Xeon).", "relaxation of the sheet on the film with PET-MAD and D3, 16 runs (162 atoms): 324 to 1,175 s each on 4 vCPUs (AMD EPYC, Intel Xeon).", "r²SCAN+rVV10 relaxation of the stack in our DFT code, 16 runs (162 atoms): 83 to 150 s each on 16 vCPUs (AMD EPYC)."]}